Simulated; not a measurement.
{"formula": "In4ICl3", "space_group": "Cmmm", "property": "band gap", "method": {"name": "HSE06, without phonons or spin–orbit coupling, but for the values that name the coupling", "program": "dft", "known_error": "In our tests on 31 oxides and halides of Zn, Cd, Ga, In, Ge, Sn or Sb, HSE06's gap was nearly always narrower than the measured one, by 0.55 eV on average."}, "notes": ["The change that spin–orbit coupling makes to the gap is from HSE06 made self-consistent with it."], "structure": {"cell": {"a": 8.825, "b": 12.935, "c": 4.724}, "sites": [["In", "4g", 0.2276, 0, 0], ["In", "4j", 0, 0.2398, 0.5], ["I", "2c", 0.5, 0, 0.5], ["Cl", "2d", 0, 0, 0.5], ["Cl", "4e", 0.25, 0.25, 0]], "relaxed_in": "r²SCAN+rVV10", "starting_structure": "a calculated one from the Alexandria database"}, "values": {"band_gap_eV": 1.4, "gap_type": "direct", "valence_top_at": "Γ", "conduction_bottom_at": "Γ", "least_direct_gap_eV": 1.4, "band_gap_with_spin_orbit_eV": 1.35, "least_direct_gap_with_spin_orbit_eV": 1.35}, "ground_state": {"method": "r²SCAN+rVV10", "program": "dft", "energy_above_hull_meV_per_atom": 102, "band_gap_eV": 0.98, "band_gap_with_spin_orbit_eV": 0.93, "magnetic_order": "none"}, "run_times": {"this_property": ["HSE06 single point, 2 runs (8 atoms): 8 s (16 k-points) and 21 s (54 k-points) on 16 vCPUs.", "HSE06+SOC single point (8 atoms, 16 k-points): 42 s on 16 vCPUs (Intel Xeon).", "Together these used 19 vCPU-minutes."]}}